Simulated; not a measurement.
{"formula": "MnSnS4", "space_group": "P2/m", "property": "relaxed structure and formation energy", "method": {"name": "r²SCAN+rVV10", "program": "dft", "known_error": "On layered crystals in our tests, it missed measured formation enthalpies by 0.08 eV per atom and volumes by 1.9% on average. Its competing phases and elements may have used any of our builds. Put on one zero, their energies agreed within 0.13 meV per atom in nine of ten, but about one magnetic run in fifty ended in another state."}, "notes": ["A learned potential took the relaxation's first steps, and DFT finished it. No distortion of lower symmetry was looked for, except any that an order of spins or orbitals brings, so the crystal may be unstable against one.", "The values with spin–orbit coupling rest on a further run, with no atom moved and the spins started along c. All the others leave it out.", "The hull is built from a list of measured and predicted phases of these elements, in the same method. Most of those were relaxed by a learned potential and then loosely by DFT, which in a few left the potential's cell as it was.", "In our tests the cohesive energies of 22 transition metals missed by 0.4 eV per atom on average, and a compound carries its elements' errors in proportion.", "A label such as S1 counts that element's sites, in the structure's order.", "Our list of phases has no other structure of this formula, so none was compared.", "Its gap is called direct or indirect in the zone of the magnetic cell, which is twice as large as the crystal's primitive cell and folds its bands.", "Without a U, the gap in r²SCAN+rVV10 of a compound with moments on an open d shell can be several times too narrow.", "r²SCAN+rVV10 can choose the wrong magnetic order, or give one to a crystal that really has none."], "structure": {"cell": {"a": 6.114, "b": 3.531, "c": 6.177, "beta": 108.67}, "sites": [["Mn", "1a", 0, 0, 0], ["Sn", "1e", 0.5, 0.5, 0], ["S", "2m", 0.2351, 0, 0.759], ["S", "2n", 0.2188, 0.5, 0.2292]], "relaxed_in": "r²SCAN+rVV10", "before_relaxation": {"source": "a calculated one from the Alexandria database", "space_group": "P2/m", "cell": {"a": 6.186, "b": 3.543, "c": 6.785, "beta": 106.91}, "sites": [["Mn", "1a", 0, 0, 0], ["Sn", "1e", 0.5, 0.5, 0], ["S", "2m", 0.2394, 0, 0.7815], ["S", "2n", 0.2077, 0.5, 0.2053]]}}, "values": {"formation_energy_eV_per_atom": -0.611, "energy_above_hull_meV_per_atom": 50, "cohesive_energy_eV_per_atom": 3.82, "band_gap_eV": 0.68, "gap_is_direct": false, "least_direct_gap_eV": 0.95, "density_g_per_cm3": 3.97, "volume_Å3_per_atom": 21.05, "magnetic_order": "antiferromagnetic", "kind_of_order_is_decided_in_this_method": true, "net_moment_μB_per_formula_unit": 0.0, "formation_energy_with_spin_orbit_eV_per_atom": -0.608, "band_gap_with_spin_orbit_eV": 0.67, "dimensions_of_bonding": 2, "is_polar": false, "nearest_neighbours_Å": {"Mn–S": 2.38, "Sn–S": 2.53}, "neighbours": {"Mn": "6 S (2 at 2.38 and 4 at 2.39 Å) [MnS₆ octahedron, angles 85 to 95°]", "Sn": "6 S (4 at 2.53 and 2 at 2.55 Å) [SnS₆ octahedron, angles 85 to 95°]", "S1": "1 Mn at 2.38 Å and 2 Sn at 2.53 Å", "S2": "2 Mn at 2.39 Å and 1 Sn at 2.55 Å"}, "shortest_distances_of_other_pairs_Å": {"Mn–Sn": 3.53, "Mn–Mn": 3.53, "Sn–Sn": 3.53}, "lowest_mixture_of_other_formulas": [{"formula": "MnS2", "space_group": "P-3m1", "share_of_atoms": 0.5, "formation_energy_eV_per_atom": -0.8, "structure_is_by_analogy": true}, {"formula": "SnS2", "space_group": "P-3m1", "share_of_atoms": 0.5, "formation_energy_eV_per_atom": -0.521, "structure_is_from": "the Materials Project"}], "energy_above_that_mixture_meV_per_atom": 50}, "notes_on_the_results": {"notes": ["Through its 6 S, Mn shares edges with 2 Mn and 4 Sn. Through its 6 S, Sn shares edges with 4 Mn and 2 Sn.", "The strongest bonds, judged by their lengths, form layers, and the shortest contact between those is S–S at 3.55 Å.", "The formation energy is relative to antiferromagnetic δ-Mn (lower in r²SCAN+rVV10 than its usual form), grey Sn and orthorhombic S₈."]}, "run_times": {"relaxation_and_ground_state": ["The learned potential PET-OMat, first guess at the structure, which DFT may not use (6 atoms): 10 s on 4 vCPUs (AMD EPYC).", "r²SCAN+rVV10 single point, 12 runs (spin-polarised): from 8 s (6 atoms, 72 k-points) to 11 s (12 atoms, 48 k-points, light settings) on 4 vCPUs (AMD EPYC), summing to 1.9 min.", "r²SCAN+rVV10 single point, 10 runs (spin-polarised): from 6 s (12 atoms, 120 k-points, light settings) to 10 s (24 atoms, 24 k-points, light settings) on 16 vCPUs, summing to 74 s.", "r²SCAN+rVV10 relaxation, 4 runs (spin-polarised): from 9 s (6 atoms, 128 k-points, 4 steps) to 15 s (12 atoms, 144 k-points, 4 steps) on 16 vCPUs (AMD EPYC), summing to 48 s.", "r²SCAN+rVV10 single point with band energies, 4 runs (12 atoms, spin-polarised): from 8 s (48 k-points, bands at 13 k-points) to 21 s (144 k-points, bands at 160 k-points) on 16 vCPUs (AMD EPYC), summing to 49 s.", "r²SCAN+rVV10+SOC single point with band energies (12 atoms, 48 k-points, bands at 13 k-points): 15 s on 16 vCPUs (AMD EPYC).", "Together these used 58 vCPU-minutes."]}}